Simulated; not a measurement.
{"formula": "Ta4Mo3Fe", "space_group": "Pmmm", "property": "altermagnetism and spin splitting", "method": {"name": "r²SCAN", "program": "dft", "known_error": "Its classing of a given order agreed with a second analysis for all 137 antiferromagnets in our tests, so it is as sure as the calculated order and structure."}, "notes": ["The values leave out spin–orbit coupling.", "The remaining notes are on the crystal's structure and ground state.", "r²SCAN puts the magnetic metals Cr, Fe and Co too low in energy beside many of their compounds, so one that has been made can seem unstable, most of all where that element is among its competing phases.", "r²SCAN can give a metal moments that are too large, or that the real one lacks, and can choose the wrong order."], "values": {"is_altermagnet": false, "largest_spin_moment_within_a_sphere_μB": 1.63}, "structure": {"cell": {"a": 3.198, "b": 4.499, "c": 8.962}, "sites": [["Ta", "1a", 0, 0, 0], ["Ta", "1c", 0, 0, 0.5], ["Ta", "2r", 0, 0.5, 0.2568], ["Mo", "1f", 0.5, 0.5, 0], ["Mo", "2s", 0.5, 0, 0.2557], ["Fe", "1h", 0.5, 0.5, 0.5]], "relaxed_in": "r²SCAN", "starting_structure": "a calculated one from the Alexandria database"}, "ground_state": {"method": "r²SCAN", "program": "dft", "energy_above_hull_meV_per_atom": 29, "magnetic_order": "antiferromagnetic"}, "notes_on_the_results": {"notes": ["In the calculated order, spins are parallel out to 7.82 Å, and opposed in all of the Fe–Fe pairs at 8.96 Å and in none at 9.00 Å. The real crystal's pattern can be another.", "It isn't an altermagnet, since a translation takes one spin's atoms to the other's, which makes the two spins' bands the same at every k-point. None of the orders that were searched is one."]}}